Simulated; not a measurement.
{"formula": "Ir5Sn7", "space_group": "I4mm", "property": "electron–phonon coupling and superconductivity", "method": {"name": "Harmonic phonons and their coupling to the electrons by linear response in PBEsol, with spin–orbit coupling, and then the isotropic Eliashberg equations, with an assumed μ* of 0.13, the conventional value (arXiv:cond-mat/9604124), which we take at the phonons' root mean square energy", "program": "dft", "known_error": "In our tests on 11 heavy superconductors it gave 0.4 to 3.4 times the measured transition temperatures, and typically 0.8 times."}, "notes": ["The mesh of phonons stands for a supercell 13 Å wide. The electrons' smearing of 0.4 eV, with which the phonons were calculated, can hide a weak charge-density wave. For the sums over the Fermi surface, the phonons and their coupling were interpolated onto a much denser mesh.", "Our own script gets the gap at 0 K, which is Δ and not 2Δ, from the isotropic transition by Mitrović's fit, the coherence length from that gap, and the penetration depth from λ and the plasma energy, as means over directions for a crystal without defects.", "It's in PBEsol since we don't run r²SCAN's linear response with spin–orbit coupling."], "caution": "Some of these results are doubtful; see the notes after them.", "values": {"electron_phonon_coupling_lambda": 0.52, "lambda_by_the_element_that_moves": {"Ir": 0.26, "Sn": 0.26}, "three_lowest_branches_share_of_lambda_percent": 24, "most_strongly_coupled_share_of_the_zone_that_gives_half_of_lambda_percent": 45, "superconducting_temperature_K": 1.0, "superconducting_temperature_at_other_mu_star_K": {"0.10": 1.7, "0.16": 0.57}, "superconducting_temperature_anisotropic_K": 1.3, "superconducting_temperature_by_mcmillans_formula_K": 1.2, "superconducting_temperature_by_allen_and_dynes_formula_K": 1.2, "superconducting_gap_meV": 0.16, "gap_spread_percent": 55, "london_penetration_depth_nm": 100, "coherence_length_nm": 250, "sommerfeld_coefficient_with_phonon_enhancement_mJ_per_K2_per_mol_of_formula_units": 22, "states_of_both_spins_at_fermi_level_per_eV_per_atom": 0.52, "plasma_energy_eV": 2.4, "root_mean_square_fermi_speed_1e6_m_per_s": 0.29, "coupling_weighted_logarithmic_mean_phonon_energy_meV": 11, "coupling_weighted_root_mean_square_phonon_energy_meV": 14, "lambda_times_mean_square_phonon_energy_meV2": 98, "phonon_energy_below_which_half_of_lambda_lies_meV": 12, "highest_phonon_energy_meV": 28}, "structure": {"cell": {"a": 8.577, "c": 6.503}, "sites": [["Ir", "2a", 0, 0, 0], ["Ir", "8d", 0.2448, 0, 0.3243], ["Sn", "2a", 0, 0, 0.5998], ["Sn", "4b", 0, 0.5, 0.085], ["Sn", "8c", 0.2149, 0.2149, 0.9937]], "relaxed_in": "r²SCAN", "starting_structure": "a calculated one from the Materials Project"}, "ground_state": {"method": "r²SCAN", "program": "dft", "energy_above_hull_meV_per_atom": 3, "magnetic_order": "none"}, "notes_on_the_results": {"notes": ["The values aren't for the structure given, but for the one to which it relaxes again in PBEsol without spin–orbit coupling, where its volume is 1.1% smaller.", "The density of states is averaged over much less than 0.1 eV, and a mean over that range differs from it.", "The anisotropic transition temperature is from equations that let the gap vary over the Fermi surface, and follow the density of states away from the Fermi level. At a quarter of that temperature, the middle 90% of the states at the Fermi level have gaps of 0.16 to 0.27 meV, a spread of 55% of their mean.", "With an eighth of the points on the mesh for the Fermi surface, λ comes out within 1%, and the transition within 0.1 K. The density of states on the mesh for the Fermi surface is 3% above the converged one, so λ is probably about as much too high. The figure that is given for the states at the Fermi level is the converged one, and not the mesh's. The phonons' own mesh wasn't refined."]}, "run_times": {"this_property": ["PBEsol single point, 2 runs (12 atoms): 9 s (45 k-points) and 29 s (360 k-points) on 4 vCPUs (Intel Xeon).", "PBEsol relaxation (12 atoms, 192 k-points, 5 steps): 31 s on 4 vCPUs (Intel Xeon).", "PBEsol+SOC DFPT electron–phonon coupling with its ground state, Boltzmann resistivity and Eliashberg equations (12 atoms, 6×6×6 k-mesh, 2×2×2 q-mesh, 14×14×14 fine k- and q-mesh): 99 min on 60 vCPUs (Intel Xeon).", "Together these used 99 vCPU-hours."]}}